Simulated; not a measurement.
{"formula": "CaAu2ZnGa2", "space_group": "P-3m1", "property": "Bader charges", "method": {"name": "r²SCAN, with Bader's analysis of the density", "program": "our DFT code", "known_error": "In our tests on over 100 crystals, our DFT code's and VASP's mean charges of an element differed by 0.01 e in the median, and by about 0.3 e at most, in perchlorates, where our DFT code's match a calculation with all the electrons."}, "notes": ["A Bader charge is not an oxidation state: in a salt it's usually smaller, and in an alloy it also counts how the atoms share the space.", "Our own script averages the atoms' charges, and gives any maximum of the density on a bond between two like atoms of a non-metal or metalloid to those atoms.", "Electrons between the atoms, as in an electride, count as an atom's unless the density has a maximum there.", "The values leave out spin–orbit coupling."], "structure": {"cell": {"a": 4.379, "c": 7.021}, "sites": [["Ca", "1a", 0, 0, 0], ["Au", "2d", "1/3", "2/3", 0.3089], ["Zn", "1b", 0, 0, 0.5], ["Ga", "2d", "1/3", "2/3", 0.7155]], "relaxed_in": "r²SCAN", "starting_structure": "a calculated one from the Alexandria database"}, "values": {"mean_charges_e": {"Ca": 1.45, "Au": -1.17, "Zn": 0.45, "Ga": 0.22}, "mean_basin_volumes_Å3": {"Ca": 14.4, "Au": 26.5, "Zn": 13.6, "Ga": 17.8}}, "ground_state": {"method": "r²SCAN", "program": "our DFT code", "energy_above_hull_meV_per_atom": 47, "magnetic_order": "none"}, "run_times": {"this_property": ["Our DFT code, r²SCAN single point with Bader charges (6 atoms, 847 k-points): 23 s on 4 vCPUs (Intel Xeon)."]}}